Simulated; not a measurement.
{"material": "P6₃/mcm Y₅Ge₃(0001) on P3₁12 V₆C₅(0001)", "family": "joints between two conductors", "design": {"substrate": "V6C5", "film": "Y5Ge3", "fit": 1}, "method": "One abrupt interface between two stoichiometric slabs in vacuum, at 0 K, with the film strained to the substrate. Indices are on the axes of each space group's standard setting. Each crystal was relaxed beforehand in r²SCAN+rVV10 in VASP. The learned potential PET-MAD ranked its faces and endings, and with D3 chose the arrangement, and but for magnetic metals and some other magnets set the film's thinning and inner displacements and each slab's far face, which DFT holds as they are. r²SCAN+rVV10 in our DFT code (PAW, 480 eV, dipole correction) relaxed up to 6 Å on each side of the interface, and the same atoms of each slab alone, for up to three pairs of endings. The values are those of the pair with the highest work of separation less the cost of its two cuts, which is the potential's less what the bare slabs gain in DFT.", "check_against_measurements": {"summary": "The works were compared with published values for 30 pairs. The 6 pairs of solid elements, whose values rest on estimated surface energies, were 0.27 J/m² off (root mean square), but the 24 of a metal on a carbide, nitride or boride, mostly measured as liquid drops and then raised by 28% (the median by which the solid metals' calculated surface energies exceed their liquids' measured surface tensions), were 1.3 J/m² too high on average, and their differences hardly beat predicting none (1.15 against 1.26 J/m²). The work functions of 41 faces, nearly all of elements, were 0.31 eV off, and 0.11 eV too low on average. Works between other compounds, and the distance, are unchecked. About a fifth of the library was added after this comparison: most of its magnets, ordered alloys and semimetals, every crystal of over 24 atoms, and those with Pr, Nd or a noble gas.", "properties": {"work of separation": {"bar": "missed, with an error in a change of 1.18 J/m², against a bar of 0.45 and 1.44 for predicting no change", "least_change_taken_as_resolved": "1.45 J/m²"}, "contact potential": {"bar": "missed, with an error in a change of 0.41 eV, against a bar of 0.30 and 0.82 for predicting no change", "least_change_taken_as_resolved": "0.45 eV"}}}, "warnings": ["Only those faces of V₆C₅ that have small cells were tried, so it may have one of lower energy.", "Nothing tests how far the two crystals would react in time, or whether this interface could be grown. Other faces, endings or oxygen contents can give very different values."], "caution": "Some of these results are doubtful; see the notes after them.", "substrate": {"formula": "V6C5", "space_group": "P3_112", "lattice_lengths_A": [5.075, 5.075, 14.283], "face": "(0001)", "cells_in_the_ending": 1, "outer_planes_before_relaxing": "C, V₃ at 1.2 Å, C₃ at 2.4 Å (the cut goes through a plane of C₂, and leaves it partly filled, with C)", "on_the_relaxed_bare_face": "each element's outermost atom lies at a depth of 0.0 Å for C and 1.1 Å for V", "bare_work_function_eV": 5.49}, "film": {"formula": "Y5Ge3", "space_group": "P6_3/mcm", "lattice_lengths_A": [8.473, 8.473, 6.415], "face": "(0001)", "cells_in_the_ending": 1, "outer_planes_before_relaxing": "Y₃Ge₃, Y₂ at 1.6 Å", "on_the_relaxed_bare_face": "each element's outermost atom lies at a depth of 0.0 Å for Y and 0.0 Å for Ge", "note": "The lattice lengths are the unstrained crystal's, and the bare levels the strained film's.", "bare_work_function_eV": 3.84}, "fit": "1 cell of Y₅Ge₃(0001) on 3 of V₆C₅(0001), with [2-1-10] along [1-100], in 66.9 Å² and 131 atoms; the film is strained by +3.7% and +3.7% in the plane and −2.5% along its normal", "values": {"work_of_separation_J_per_m2": 3.39, "shortest_distance_across_A": 1.94, "contact_potential_eV": -1.65}, "standard_errors": {}, "definitions": {"work_of_separation_J_per_m2": "The energy to part the interface into two relaxed slabs, with the film still strained.", "shortest_distance_across_A": "The shortest distance between an atom of the substrate and one of the film.", "contact_potential_eV": "The film's work function less the substrate's, on the bare faces that join."}, "search": ["the learned potential PET-MAD, with D3's dispersion, relaxed 64 placings of 3 pairs of endings, and has a work of separation of 3.64 J/m² for this one", "V₆C₅ ends, before relaxing and in one cell of its face, in C, V₃ at 1.2 Å, C₃ at 2.4 Å (the cut goes through a plane of C₂, and leaves it partly filled, with C)", "Y₅Ge₃ ends, before relaxing and in one cell of its face, in Y₃Ge₃, Y₂ at 1.6 Å"], "other_endings": ["in the same DFT with Y₅Ge₃ ending in Y₂, Y₃Ge₃ at 1.6 Å, which ranks 0.50 J/m² behind: contact potential −3.13 eV and work of separation 2.87 J/m², with a bare work function of 2.36 eV for Y₅Ge₃ and Y–C nearest across (its joined cell's furthest atom, of Y, moved 0.45 Å)", "in the same DFT with Y₅Ge₃ ending in Y, Y₃Ge₃ at 1.6 Å (the cut goes through a plane of Y₂, and leaves it partly filled, with Y), which ranks 0.91 J/m² behind: contact potential −2.94 eV and work of separation 2.49 J/m², with a bare work function of 2.55 eV for Y₅Ge₃ and Ge–C nearest across (its joined cell's furthest atom, of Ge, moved 0.78 Å)"], "bonding": "shortest distance across 1.94 Å (Ge–C, the film's atom first); contacts within 1.17 times their covalent radii and 0.7 Å of both atoms' shortest: Ge–C 3.0 per nm² at 1.94–1.99 Å, Y–C 10.5 per nm² at 2.39–2.53 Å, Ge–V 7.5 per nm² at 2.54–3.19 Å, Y–V 7.5 per nm² at 2.82–3.10 Å", "structure": {"cell_A": [[0.0, 8.789, 0.0], [-7.612, -4.395, 0.0], [0.0, 0.0, 40.32]], "symbols": "C V V V C C C V V V C C V V V C C C V V V C C V V V C C C V V V C C V V V C C C V V V C C V V V C C C V V V C C V V V C C C V V V C C V V V C C C V V V C C V V V C C C V V V C C V V V C C C V V V C Y Y Y Y Y Ge Ge Ge Y Y Y Y Y Ge Ge Ge Y Y Y Y Y Ge Ge Ge Y Y Y Y Y Ge Ge Ge", "substrate_atoms": 99, "positions_from_the_learned_potential_A": [[-3.4, 1.01, 7.28], [-1.83, 0.99, 8.38], [-6.7, 4.04, 8.38], [-4.17, 2.35, 8.48], [-5.07, 3.91, 9.48], [-2.54, 2.45, 9.49], [-5.08, 0.99, 9.49], [-6.03, 2.45, 10.64], [-3.33, 4.01, 10.64], [-3.32, 0.87, 10.72], [-1.68, 0.97, 11.88], [-6.76, 3.9, 11.88], [-2.4, 2.44, 13.08], [-5.14, 0.86, 13.09], [-5.14, 4.01, 13.17], [-5.9, 2.45, 14.26], [-3.38, 0.98, 14.26], [-3.4, 3.9, 14.26], [-4.17, 2.34, 15.35], [-6.9, 3.9, 15.43], [-1.62, 1.09, 15.44], [-2.55, 2.42, 16.64], [-5.07, 0.98, 16.65], [-3.45, 1.05, 17.89], [-3.23, 3.9, 17.83], [-5.97, 2.31, 17.92], [-4.23, 2.41, 19.03], [-1.71, 0.97, 19.06], [-6.74, 3.92, 19.03], [-4.96, 3.97, 19.97], [-5.14, 0.82, 20.26], [-2.61, 2.43, 20.11], [-4.27, 5.32, 21.42], [-5.93, -3.38, 7.28], [-4.37, 5.39, 8.38], [-1.62, 4.04, 8.38], [-6.71, -2.04, 8.48], [-7.61, -0.48, 9.48], [-5.08, -1.94, 9.49], [-0.0, 0.99, 9.49], [-0.96, 2.45, 10.64], [-5.87, -0.39, 10.64], [-5.86, 5.27, 10.72], [-4.22, 5.36, 11.88], [-1.69, 3.9, 11.88], [-4.94, -1.95, 13.08], [-0.07, 0.86, 13.09], [-0.06, 4.01, 13.17], [-0.82, 2.45, 14.26], [-5.92, -3.42, 14.26], [-5.94, -0.5, 14.26], [-6.71, -2.06, 15.35], [-1.82, 3.9, 15.43], [-4.16, 5.49, 15.44], [-5.09, -1.94, 16.63], [-0.01, 0.99, 16.63], [-6.01, -3.3, 17.84], [-5.79, -0.48, 17.87], [-0.93, 2.35, 17.89], [-6.82, -1.94, 18.98], [-4.24, 5.36, 18.86], [-1.73, 3.92, 19.1], [-7.56, -0.51, 20.06], [-0.06, 0.91, 20.16], [-5.18, -2.02, 20.13], [-5.97, -0.59, 21.43], [-0.86, 5.41, 7.28], [-6.91, 0.99, 8.38], [-4.16, -0.35, 8.38], [-1.64, 6.75, 8.48], [-2.54, -0.48, 9.48], [-0.0, 6.85, 9.49], [-2.54, 5.38, 9.49], [-3.49, -1.95, 10.64], [-0.79, -0.39, 10.64], [-0.78, 5.27, 10.72], [-6.76, 0.97, 11.88], [-4.22, -0.5, 11.88], [-7.48, 2.44, 13.08], [-2.61, 5.26, 13.09], [-2.6, -0.38, 13.17], [-3.36, 6.85, 14.26], [-0.85, 5.37, 14.26], [-0.86, 8.29, 14.26], [-1.63, 6.73, 15.35], [-4.36, -0.49, 15.43], [-6.7, 1.09, 15.44], [-7.61, 2.43, 16.66], [-2.52, 5.38, 16.64], [-0.9, 5.46, 17.91], [-0.72, 8.3, 17.83], [-3.44, 6.76, 17.85], [-1.68, 6.88, 19.01], [-6.77, 0.97, 19.08], [-4.22, -0.52, 19.09], [-2.43, -0.51, 20.11], [-2.66, 5.46, 20.11], [-0.02, 6.94, 20.14], [-0.73, -0.41, 21.47], [-6.75, 0.88, 33.04], [-1.66, 0.88, 33.04], [-4.2, 3.1, 31.39], [-6.08, -2.43, 31.4], [-2.32, 6.37, 31.39], [-4.2, 0.02, 31.71], [-1.14, 3.51, 31.71], [-7.25, 3.51, 31.71], [-1.66, 0.89, 29.98], [-6.73, 0.88, 29.98], [-4.2, -1.35, 28.37], [-2.33, 4.2, 28.37], [-6.07, 4.19, 28.37], [-4.2, 1.89, 28.43], [-7.14, -1.82, 28.44], [-1.26, 6.97, 28.44], [-6.74, 0.88, 26.86], [-1.67, 0.88, 26.86], [-4.2, 3.02, 25.42], [-6.17, -2.39, 25.46], [-2.22, 6.4, 25.46], [-4.21, -0.12, 25.39], [-1.26, 3.58, 25.39], [-7.14, 3.59, 25.34], [-1.65, 0.85, 23.31], [-6.6, 0.84, 23.29], [-4.16, -1.47, 22.7], [-2.46, 4.22, 22.65], [-6.09, 4.24, 22.58], [-4.09, 1.98, 22.28], [-7.21, -1.83, 22.32], [-1.34, 6.79, 22.39]], "relaxed_positions_A": [[-3.4, 1.01, 7.28], [-1.83, 0.99, 8.38], [-6.7, 4.04, 8.38], [-4.17, 2.35, 8.48], [-5.07, 3.91, 9.48], [-2.54, 2.45, 9.49], [-5.08, 0.99, 9.49], [-6.03, 2.45, 10.64], [-3.33, 4.01, 10.64], [-3.32, 0.87, 10.72], [-1.68, 0.97, 11.88], [-6.76, 3.9, 11.88], [-2.4, 2.44, 13.08], [-5.14, 0.86, 13.09], [-5.14, 4.01, 13.17], [-5.9, 2.45, 14.26], [-3.38, 0.98, 14.26], [-3.4, 3.9, 14.26], [-4.17, 2.34, 15.35], [-6.9, 3.9, 15.43], [-1.62, 1.09, 15.44], [-2.55, 2.44, 16.64], [-5.07, 0.98, 16.66], [-3.44, 1.07, 17.88], [-3.23, 3.9, 17.84], [-5.98, 2.31, 17.92], [-4.21, 2.43, 19.04], [-1.71, 0.98, 19.06], [-6.74, 3.93, 19.03], [-4.97, 3.97, 19.99], [-5.14, 0.85, 20.26], [-2.58, 2.43, 20.13], [-4.26, 5.3, 21.43], [-5.93, -3.38, 7.28], [-4.37, 5.39, 8.38], [-1.62, 4.04, 8.38], [-6.71, -2.04, 8.48], [-7.61, -0.48, 9.48], [-5.08, -1.94, 9.49], [-0.0, 0.99, 9.49], [-0.96, 2.45, 10.64], [-5.87, -0.39, 10.64], [-5.86, 5.27, 10.72], [-4.22, 5.36, 11.88], [-1.69, 3.9, 11.88], [-4.94, -1.95, 13.08], [-0.07, 0.86, 13.09], [-0.06, 4.01, 13.17], [-0.82, 2.45, 14.26], [-5.92, -3.42, 14.26], [-5.94, -0.5, 14.26], [-6.71, -2.06, 15.35], [-1.82, 3.9, 15.43], [-4.16, 5.49, 15.44], [-5.08, -1.93, 16.64], [-0.01, 0.99, 16.63], [-6.01, -3.29, 17.84], [-5.78, -0.48, 17.87], [-0.92, 2.35, 17.89], [-6.82, -1.93, 18.99], [-4.24, 5.36, 18.89], [-1.72, 3.92, 19.09], [-7.57, -0.5, 20.07], [-0.07, 0.91, 20.19], [-5.18, -2.01, 20.14], [-5.96, -0.56, 21.44], [-0.86, 5.41, 7.28], [-6.91, 0.99, 8.38], [-4.16, -0.35, 8.38], [-1.64, 6.75, 8.48], [-2.54, -0.48, 9.48], [-0.0, 6.85, 9.49], [-2.54, 5.38, 9.49], [-3.49, -1.95, 10.64], [-0.79, -0.39, 10.64], [-0.78, 5.27, 10.72], [-6.76, 0.97, 11.88], [-4.22, -0.5, 11.88], [-7.48, 2.44, 13.08], [-2.61, 5.26, 13.09], [-2.6, -0.38, 13.17], [-3.36, 6.85, 14.26], [-0.85, 5.37, 14.26], [-0.86, 8.29, 14.26], [-1.63, 6.73, 15.35], [-4.36, -0.49, 15.43], [-6.7, 1.09, 15.44], [-7.61, 2.45, 16.65], [-2.52, 5.38, 16.64], [-0.92, 5.48, 17.9], [-0.73, 8.31, 17.85], [-3.43, 6.76, 17.87], [-1.69, 6.88, 19.03], [-6.77, 0.97, 19.07], [-4.22, -0.51, 19.08], [-2.45, -0.5, 20.11], [-2.66, 5.44, 20.13], [-0.03, 6.93, 20.15], [-0.72, -0.4, 21.48], [-6.73, 0.88, 33.1], [-1.64, 0.88, 33.1], [-4.19, 3.1, 31.45], [-6.07, -2.43, 31.46], [-2.3, 6.37, 31.45], [-4.18, 0.02, 31.77], [-1.13, 3.51, 31.77], [-7.24, 3.51, 31.77], [-1.65, 0.89, 30.04], [-6.72, 0.87, 30.04], [-4.18, -1.35, 28.43], [-2.32, 4.2, 28.43], [-6.06, 4.19, 28.43], [-4.18, 1.88, 28.49], [-7.12, -1.82, 28.5], [-1.24, 6.97, 28.5], [-6.72, 0.88, 26.92], [-1.65, 0.88, 26.92], [-4.18, 3.04, 25.45], [-6.13, -2.4, 25.5], [-2.23, 6.4, 25.49], [-4.19, -0.1, 25.44], [-1.23, 3.57, 25.42], [-7.14, 3.58, 25.4], [-1.66, 0.82, 23.37], [-6.6, 0.83, 23.35], [-4.17, -1.48, 22.72], [-2.45, 4.18, 22.68], [-6.08, 4.25, 22.62], [-4.08, 1.95, 22.29], [-7.23, -1.81, 22.32], [-1.35, 6.79, 22.38]], "largest_force_eV_per_A": 0.067}, "notes_on_the_results": {"warnings": ["The joined cell has rearranged, moving an atom of C in V₆C₅ by 1.6 Å, and another search could end elsewhere."]}, "run_times": ["structure search with the learned potential PET-MAD and D3 (131 atoms): 393 s on 16 vCPUs (AMD EPYC).", "r²SCAN+rVV10 relaxation of a slab in our DFT code, 7 runs (32 to 131 atoms): 48 to 344 s each on 16 vCPUs (Intel Xeon).", "r²SCAN+rVV10 single point of a slab in our DFT code, 7 runs (32 to 131 atoms): 28 to 500 s each on 16 vCPUs (Intel Xeon)."]}